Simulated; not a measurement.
{"formula": "Bi3TaO7", "space_group": "C222_1", "property": "spin–orbit splittings at the band edges", "method": {"name": "r²SCAN with spin–orbit coupling", "program": "dft", "known_error": "In our tests on 11 semiconductors with no atom heavier than tellurium, r²SCAN's split-off energies were typically 5% under the measured ones (in Carrier and Wei, arXiv:cond-mat/0403409), while its gaps are usually too narrow, and its spin splittings have had only one test against measurement (Sakano et al., arXiv:1205.3005)."}, "notes": ["The bands, and so the gap, were made self-consistent with spin–orbit coupling, with no atom moved.", "Coordinates of k are in the reciprocal axes of the conventional cell.", "The remaining notes are on the crystal's structure and ground state.", "With spin–orbit coupling a gap in r²SCAN is usually too narrow, so it needn't be nearer the real one than the gap without."], "caution": "The crystal's structure or ground state is in some doubt; see the notes after the results.", "values": {"r²SCAN_gap_without_the_coupling_eV": 2.76, "r²SCAN_gap_with_the_coupling_eV": 2.35, "valence_top_at": "zone-boundary point k = (0.5, 0.5, 0)", "conduction_bottom_at": "near k = (0.44, 0, 0.23)", "valence_spin_splitting_meV": 0, "valence_spin_splitting_coefficient_α_eV_Å": "under 0.05", "conduction_spin_splitting_meV": 120}, "structure": {"cell": {"a": 7.876, "b": 10.931, "c": 7.608}, "sites": [["Bi", "4a", 0.0475, 0, 0], ["Bi", "8c", 0.2388, 0.2553, 0.7573], ["Ta", "4a", 0.5052, 0, 0], ["O", "4b", 0, 0.1354, 0.25], ["O", "4b", 0, 0.5527, 0.25], ["O", "4b", 0, 0.863, 0.25], ["O", "8c", 0.161, 0.3701, 0.0518], ["O", "8c", 0.2027, 0.3855, 0.4612]], "relaxed_in": "r²SCAN", "starting_structure": "a calculated one from the Alexandria database"}, "ground_state": {"method": "r²SCAN", "program": "dft", "energy_above_hull_meV_per_atom": 20, "magnetic_order": "none"}, "notes_on_the_results": {"notes": ["Without the coupling, neither edge is a threefold level that lies clear of the other bands, so no split-off energy is given.", "Spins at the valence edge: the band's two branches lie within 1 meV of each other. Near the zone-boundary point k = (0.5, 0.5, 0) they have no splitting that is linear in k, or one with a coefficient under 0.05 eV Å. The fit gives about 0.030, which is too small to be resolved here.", "Spins at the conduction edge: the band's two branches lie 124 meV apart. The edge is a valley away from the k-points at which time reversal makes them meet, so it has no linear coefficient. Of such points the band comes nearest to the edge at the zone-boundary point k = (0, 1, 0), 71 meV higher, near which its branches part by 2αk, with α of 0.33 eV Å along [0 0 1], 0.18 along [1 0 0], and next to nothing at right angles to both.", "The remaining notes are on the crystal's structure and ground state.", "The crystal lies 20 meV per atom above another structure of this formula, one built by analogy with a form of Gd₃TaO₇, in space group P-1.", "Without spin–orbit coupling, a wide gap in r²SCAN of an oxide of Bi is typically within about 10% of the measured edge of absorption."]}, "run_times": {"this_property": ["r²SCAN+SOC single point with band energies (22 atoms, 36 k-points, with a search for the band edges over many further k-points): 67 s on 16 vCPUs (AMD EPYC)."]}}